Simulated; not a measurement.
{"formula": "Nb3Al", "space_group": "Pm-3n", "property": "sound speeds, the Debye temperature, and rough estimates of the thermal conductivity", "method": {"name": "Christoffel's equation for sound, starting from the crystal as relaxed in BLYP", "program": "dft", "in_general": "The elastic constants, from strained cells in the ground state's own method, give the speeds and the Debye temperature. Cahill's model gives the conductivity of a glass, and Slack's formula a rough one for the crystal, with no scattering calculated and the anharmonicity guessed from Poisson's ratio. In our test on 51 measured crystals, with r²SCAN's elastic constants, Slack's was typically off by a factor of 2.6, either way. The ground state's own program gives the stresses. Our own scripts fit the elastic constants to them, and apply the published formulas."}, "values": {"longitudinal_sound_speed_of_a_polycrystal_in_km/s": null, "shear_sound_speed_of_a_polycrystal_in_km/s": null, "Debye_mean_of_the_sound_speeds_in_km/s": null, "highest_sound_speed_in_any_direction_in_km/s": null, "lowest_sound_speed_in_any_direction_in_km/s": null, "acoustic_impedance_of_a_polycrystal_in_MRayl": null, "Debye_temperature_from_the_elastic_constants_in_K": null, "least_lattice_thermal_conductivity_at_300_K_by_Cahill's_model_in_W/(m_K)": null, "lattice_thermal_conductivity_at_300_K_by_Slack's_formula_in_W/(m_K)": null}, "structure": {"cell": {"a": 5.259}, "sites": [["Nb", "6c", 0.25, 0, 0.5], ["Al", "2a", 0, 0, 0]], "relaxed_in": "BLYP", "starting_structure": "a calculated one from the Materials Project"}, "notes_on_the_results": {"notes": ["Sound, from the elastic constants by the DFT code's BLYP: not settled. Two cells with opposite strains lie on average 3.31 meV per atom lower than they would if their stress were linear in the strain, so the stresses give no reliable elastic constants. That happens where a strain of that size tips the atoms towards another arrangement."]}, "run_times": {"this_calculation": ["BLYP relaxation in a fixed cell for the elastic constants, 3 runs (8 atoms, 13×13×13 k-mesh): from 3 s (1 step) to 77 s (7 steps) on 16 vCPUs (Intel Xeon), summing to 2.0 min.", "BLYP single point for the elastic constants (8 atoms, 13×13×13 k-mesh): 12 s on 4 vCPUs (AMD EPYC).", "Together these used 33 vCPU-minutes."]}}